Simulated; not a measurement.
{"formula": "CuGaRhO4", "space_group": "Imma", "property": "relaxed structure and formation energy", "method": {"name": "r²SCAN", "program": "dft", "known_error": "On oxides and halides in our tests, it missed measured formation enthalpies by 0.07 eV per atom and volumes by 1% on average. Its competing phases and elements may have used any of our builds. Put on one zero, their energies agreed within 0.13 meV per atom in nine of ten, but about one magnetic run in fifty ended in another state."}, "notes": ["A learned potential took the relaxation's first steps, and DFT finished it. No distortion of lower symmetry was looked for, except any that an order of spins or orbitals brings, so the crystal may be unstable against one.", "The hull is built from a list of measured and predicted phases of these elements, in the same method. Most of those were relaxed by a learned potential and then loosely by DFT, which in a few left the potential's cell as it was.", "In our tests the cohesive energies of 22 transition metals missed by 0.4 eV per atom on average, and a compound carries its elements' errors in proportion.", "The states at the Fermi level are averaged over about 0.1 eV.", "A label such as O1 counts that element's sites, in the structure's order.", "The formation energy is relative to fcc Cu, α-Ga, fcc Rh and O₂ molecules.", "Our list of phases has no other structure of this formula, so none was compared.", "r²SCAN binds monovalent Cu in oxides too weakly against divalent Cu and the metal, by about 0.1 eV for each Cu atom in our test against measurement. So it makes Cu₂O unstable against CuO and Cu, though the real one is stable.", "Without a U, r²SCAN can turn an insulating oxide or halide with moments into a metal.", "r²SCAN can give a metal moments that are too large, or that the real one lacks, and can choose the wrong order."], "structure": {"cell": {"a": 5.809, "b": 5.954, "c": 8.605}, "sites": [["Cu", "4e", 0, 0.25, 0.6257], ["Ga", "4c", 0.25, 0.25, 0.25], ["Rh", "4a", 0, 0, 0], ["O", "8h", 0, 0.0245, 0.2361], ["O", "8i", 0.2359, 0.25, 0.0178]], "relaxed_in": "r²SCAN", "before_relaxation": {"source": "a calculated one from the Alexandria database", "space_group": "Imma", "cell": {"a": 5.957, "b": 6.082, "c": 8.584}, "sites": [["Cu", "4e", 0, 0.25, 0.6295], ["Ga", "4c", 0.25, 0.25, 0.25], ["Rh", "4a", 0, 0, 0], ["O", "8h", 0, 0.0273, 0.2389], ["O", "8i", 0.2307, 0.25, 0.0138]]}}, "values": {"formation_energy_eV_per_atom": -1.258, "energy_above_hull_meV_per_atom": 35, "cohesive_energy_eV_per_atom": 4.62, "band_gap_eV": 0.0, "states_at_fermi_level_per_eV_per_atom": 0.37, "unenhanced_sommerfeld_coefficient_mJ_per_K2_per_mol_of_atoms": 0.88, "density_g_per_cm3": 6.7, "volume_Å3_per_atom": 10.63, "magnetic_order": "ferromagnetic", "kind_of_order_is_decided_in_this_method": true, "net_moment_μB_per_formula_unit": 1.0, "dimensions_of_bonding": 3, "is_polar": false, "nearest_neighbours_Å": {"Cu–O": 1.97, "Ga–O": 1.98, "Rh–O": 2.03}, "neighbours": {"Cu": "4 O (2 at 1.97 and 2 at 2.02 Å) [CuO₄ tetrahedron, angles 102 to 112°]", "Ga": "6 O (4 at 1.98 and 2 at 2.00 Å) [GaO₆ octahedron, angles 85 to 95°]", "Rh": "6 O (4 at 2.03 and 2 at 2.04 Å) [RhO₆ octahedron, angles 83 to 97°]", "O1": "2 Ga at 1.98 Å, 1 Cu at 2.02 Å and 1 Rh at 2.04 Å", "O2": "1 Cu at 1.97 Å, 1 Ga at 2.00 Å and 2 Rh at 2.03 Å"}, "shortest_distances_of_other_pairs_Å": {"Ga–Ga": 2.9, "Rh–Rh": 2.98, "Ga–Rh": 2.99, "Cu–Rh": 3.44, "Cu–Ga": 3.48, "Cu–Cu": 3.61}, "lowest_mixture_of_other_formulas": [{"formula": "GaRhO3", "space_group": "P6_3/mmc", "share_of_atoms": 0.714, "formation_energy_eV_per_atom": -1.503, "structure_is_from": "our own calculations"}, {"formula": "CuO", "space_group": "C2/c", "share_of_atoms": 0.286, "formation_energy_eV_per_atom": -0.771, "structure_is_from": "the Materials Project"}], "energy_above_that_mixture_meV_per_atom": 35}, "notes_on_the_results": {"notes": ["Through its 4 O, Cu shares corners with 6 Ga and 6 Rh. Through its 6 O, Ga shares edges with 2 Ga and 4 Rh, and corners with 6 Cu. Through its 6 O, Rh shares edges with 4 Ga and 2 Rh, and corners with 6 Cu."]}, "run_times": {"relaxation_and_ground_state": ["The learned potential PET-MAD, first guess at the structure, which DFT may not use (14 atoms): 18 s on 4 vCPUs (AMD EPYC).", "r²SCAN single point, 5 runs (14 atoms): from 9 s (200 k-points, light settings) to 28 s (200 k-points, spin-polarised, light settings) on 4 vCPUs (Intel Xeon), summing to 83 s.", "r²SCAN single point, 12 runs (spin-polarised): from 12 s (28 atoms, 108 k-points, light settings) to 55 s (28 atoms, 288 k-points) on 16 vCPUs, summing to 5.3 min.", "r²SCAN relaxation, 3 runs (spin-polarised): from 18 s (14 atoms, 300 k-points, 8 steps) to 42 s (28 atoms, 150 k-points, 7 steps) on 16 vCPUs, summing to 97 s.", "r²SCAN single point with band energies, 2 runs (14 atoms, 576 k-points, spin-polarised): 19 s (bands at 254 k-points) and 30 s (bands at 11 k-points) on 16 vCPUs.", "Together these used 2.2 vCPU-hours."]}}